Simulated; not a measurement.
{"property": "capture of carriers at a defect's level", "host": "monoclinic HfO₂", "formula": "HfO2", "space_group": "P2_1/c", "defect": "an interstitial W", "symbol": "W_i", "level": "(-1/-2)", "series": ["Capture at the levels of W_i in monoclinic HfO₂", "Capture at the (-1/-2) level of W_i in monoclinic HfO₂, alone and with a neighbouring defect", "Capture at the (-1/-2) level of interstitials in monoclinic HfO₂", "Capture at the (-1/-2) level of interstitial W, in several hosts"], "method": "Every value is calculated by DFT, and not measured, in our plane-wave PAW DFT code. Each is under its method's name: the screened hybrid HSE06; DD-r²SCAN, which is r²SCAN with a share of 1/ε∞ = 0.22 of unscreened exact exchange; the middle-range hybrid HISS; or plain r²SCAN, whose gap is too narrow. The cell has 144 sites, on r²SCAN's lattice, with one mean-value k-point and smooth cutoffs centred on 510 eV (HSE06 and HISS) and 540 eV (DD-r²SCAN and r²SCAN). Each charge's start came from a search of many sites, shapes and spins in r²SCAN and HSE06. HSE06 relaxed those starts. To find two states that a downhill path joins, one charge's structure is then given the other charge and relaxed. Each method relaxed both states at those spins, and followed each along the line through the minima, with closed shells kept unpolarised. Lower electronic states were searched for at both minima's structures, and not at the other points. The points take a looser SCF tolerance than the default, which moved a test's energy by under 0.2 meV. Where the carrier leaves its orbital on the defect, the difference of the two curves is extended as a straight line. Levels have Kumagai and Oba's correction (Phys. Rev. B 89, 195205), and count from that method's own band edges. The ions beyond the cell are added, as a second vibration that a point charge displaces, to the relaxation energies, Huang–Rhys factors, light, barriers and cross-sections. Cross-sections follow Alkauskas, Yan and Van de Walle (Phys. Rev. B 90, 075202), on each method's anharmonic curves. All take HSE06's electron–phonon coupling with the bands within 26 meV of the edge, uncorrected for the cell's charge, and a point charge's Sommerfeld factor at HSE06's harmonic mean mass. That analysis is by our own code. There is no spin–orbit coupling, dispersion term, vibrational entropy or narrowing of the gap by vibrations.", "lab_check": {"result": "This kind missed most of the marks that were set before it was compared with measurements. Only its levels passed. The figures are HSE06's, mostly for Si, Ge and GaN, and no gate oxide or silicon nitride was checked.", "levels": "Passed in HSE06 and DD-r²SCAN, and missed in the other two. 55 of 57 were found, and missed by 0.13 eV on average (10% of the gap), and by up to 0.67. DD-r²SCAN's missed by 0.13, HISS's by 0.18 and r²SCAN's by 0.28. Differences within a host missed by 0.14 eV, which is 90% of their mean size, though those over 0.2 eV had the right sign in 93% of pairs. The only three in oxides (Ga₂O₃ and ZnO) were all about 0.4 eV too shallow (34 to 71% of their depth). HSE06's gaps of GaN and AlN are 8% too narrow, and the other hybrids' 5 to 16% too wide. Oxides' gaps may be further off.", "relaxation_energies": "Missed. 20 were too large by 0.17 eV on average (53% of the measured mean), as an offset and not a factor, and the other hybrids' were larger still. In GaN about 0.07 eV of that comes from how the measured ones are defined. Changes within a host were good to 28%, and those over 0.1 eV had the right sign in 96% of pairs. Ten phonon energies were 37% too low, largely as they leave out the ions beyond the cell.", "light": "Missed. All 16 energies were too low, by 0.45 eV on average (17%; DD-r²SCAN's missed by 12% and HISS's by 11%) and by up to 1.3 in ZnO, though changes over 0.2 eV within a host all had the right sign. Ten widths in GaN were within 11% on average, but their order was unreliable.", "cross_sections": "Missed badly. 30 of 44 got a value. The 16 that release under three times their relaxation energy were off by a median factor of 10, and by up to 10⁵. The other 14 were off by a median factor of about 6,000, and by up to 10¹⁰ or more, nearly all too low, as were all 7 at attractive centres.", "barriers": "Missed. The cross-sections' own had a value for only 11, which missed by 0.02 eV on average, or as much as their size. Of the 16 classical barriers on the curves, 8 were under 0.1 eV, and the rest were 0.12 to 2.3 eV. So a high barrier or a small cross-section here doesn't show that the real capture is slow."}, "known_error": "A random sample, of 69 levels of 25 defects, was repeated in HSE06 in a cell about twice as large, at one k-point. In gaps over 2 eV the levels moved by 0.3% of the gap on average, the relaxation energies by 1.5% of their mean and the barriers by 5% of theirs. In narrower gaps those were 1.3%, 7% and 27%, the last mostly in a few cases. Cross-sections typically moved under twofold, but at worst by over 10⁵ (in Ge). By the later, fuller set of those repeats, about one in nine distances between the minima, and one in seven Huang–Rhys factors, moved by 10% or more. Searching 26 crossings in all coordinates changed their barriers by about 20% of their mean, and lowered 5 by over 0.1 eV. In a small cell, VASP's HSE06 repeated 172 sums of the two relaxation energies to 0.3% of their mean in the wider gaps, and to 0.5% in the narrower. In one more it ended in another electronic state, and was 55% higher. A barrier that rests on an extended curve is rough. Searching 47 defects again, with three times the random moves, found a state that was over 0.1 eV lower at 5 of their 154 stable charges (3%), all in oxides.", "definitions": "Q is the mass-weighted distance along the straight line from the higher charge's minimum (x = 0) to the lower's (x = 1). A charge's relaxation energy is its energy at the other's structure above its own minimum. Its phonon energy is from the cell's curvature along Q about that minimum, and its Huang–Rhys factor counts the phonons in its relaxation. A barrier on the curves is the least classical energy at which the two states meet, with the carrier at its band's edge. Tunnelling or a crossing off the line can make a real activation energy far lower, and a repulsive centre's field adds to it. Marcus's is (released − λ)²/4λ, for the mean relaxation energy λ, where the two are within twofold. A capture is inverted if it releases more than the final charge's relaxation energy. Light's energies are vertical ones, between the level and that band's edge. They're given where they lie in the gap and both charges keep the carrier on the defect, and don't show that it glows. A width is at half height, for a Gaussian. It takes one vibration along the line for all those in the cell, and so is narrower than they would give wherever soft and stiff ones both take part. A cross-section is for direct capture by many phonons alone, into one final structure, and is the coefficient over √(3kT/m), with the density-of-states mass. It leaves out capture through excited or hydrogen-like states, other vibrations, Auger capture and light, so a real one can be far larger. The carrier is taken to be in its band, though many oxides trap holes by themselves. A host's atom between the sites, with an empty site beside it, has sometimes just swung aside by about 1 Å, with its bonds whole. A small v is a vacancy.", "notes_with_values_in_HSE06_unless_they_name_another_method": ["In this host HSE06 traps a hole with no defect, about 0.11 eV from its band's edge. So a defect binds one only by as much as its level is deeper than that.", "Some of these results are doubtful; see the notes after them."], "band_gap_eV": {"HSE06": 5.72, "DD-r²SCAN": 6.58, "HISS": 6.58, "r²SCAN": 4.59}, "level_above_valence_band_eV": {"HSE06": 5.11, "DD-r²SCAN": 5.67, "HISS": 5.89, "r²SCAN": 4.33}, "distance_between_the_minima_u½Å": {"HSE06": 5.84, "DD-r²SCAN": 6.05, "HISS": 5.88, "r²SCAN": 5.82}, "longest_move_of_an_atom_Å": {"HSE06": 0.33, "DD-r²SCAN": 0.34, "HISS": 0.33, "r²SCAN": 0.31}, "part_of_each_relaxation_energy_from_ions_beyond_the_cell_eV": 0.28, "states": [{"charge": -1, "net_spin_μB": 1, "structure_in_HSE06": "One W lies between the sites, with 5 O at 2.11 to 2.28 Å and 2 Hf at 2.55 to 2.58 Å.", "relaxation_energy_eV": {"HSE06": 0.8, "DD-r²SCAN": 0.81, "HISS": 0.83, "r²SCAN": 0.77}, "phonon_energy_meV": {"HSE06": 17, "DD-r²SCAN": 17, "HISS": 18, "r²SCAN": 16}, "Huang_Rhys_factor": {"HSE06": 34.0, "DD-r²SCAN": 34.0, "HISS": 34.0, "r²SCAN": 33.0}}, {"charge": -2, "net_spin_μB": 0, "structure_in_HSE06": "One W lies between the sites, with 5 O at 2.11 to 2.24 Å and 3 Hf at 2.56 to 2.77 Å.", "relaxation_energy_eV": {"HSE06": 0.94, "DD-r²SCAN": 1.01, "HISS": 1.03, "r²SCAN": 0.82}, "phonon_energy_meV": {"HSE06": 17, "DD-r²SCAN": 18, "HISS": 18, "r²SCAN": 17}, "Huang_Rhys_factor": {"HSE06": 41.0, "DD-r²SCAN": 44.0, "HISS": 44.0, "r²SCAN": 36.0}}], "electron_capture": {"reaction": "W_i(-1) + e⁻ → W_i(-2)", "centre": "repulsive", "energy_released_eV": {"HSE06": 0.61, "DD-r²SCAN": 0.91, "HISS": 0.69, "r²SCAN": 0.26}, "barrier_on_the_curves_eV": {"HSE06": 0.05, "DD-r²SCAN": 0.01, "HISS": 0.05}, "Marcus's_barrier_eV": {"HSE06": 0.02, "DD-r²SCAN": 0.0, "HISS": 0.02, "r²SCAN": 0.09}, "absorbed_light_that_frees_the_carrier_eV": {"HSE06": 1.41, "DD-r²SCAN": 1.71, "HISS": 1.52, "r²SCAN": 1.02}, "doubts_on_the_cross_section": "In HSE06 and HISS the curves cross close to the minimum at which the coupling was taken, where a coupling that is linear in the move vanishes, so the cross-section may be off tenfold or more, mostly by being too small.", "direct_multiphonon_cross_section_at_300_K_cm²": {"HSE06": 2.9e-17, "HISS": 2.7e-17, "r²SCAN": 3.3e-18}, "its_range_among_the_hybrids_in_decades": 0.0, "in_HSE06": {"coupling_eV_per_u½Å": 0.066, "coupling_taken_at": "W_i(-1)", "Sommerfeld_factor_at_300_K": 0.009, "coefficient_at_300_K_cm³_per_s": 2.7e-10, "cross_section_cm²": {"150 K": 2.9e-18, "450 K": 8.2e-17}, "its_activation_energy_near_300_K_eV": 0.07}}, "hole_capture": {"reaction": "W_i(-2) + h⁺ → W_i(-1)", "centre": "attractive", "energy_released_eV": {"HSE06": 5.11, "DD-r²SCAN": 5.67, "HISS": 5.89, "r²SCAN": 4.33}, "barrier_rests_on_an_extended_curve_in": "HSE06, DD-r²SCAN, HISS and r²SCAN", "barrier_on_the_curves_eV": {"HSE06": "over 2.5", "DD-r²SCAN": "over 2.5", "HISS": "over 2.5", "r²SCAN": "over 2.5"}, "Marcus's_barrier_eV": {"HSE06": "over 2.5", "DD-r²SCAN": "over 2.5", "HISS": "over 2.5", "r²SCAN": "over 2.5"}, "emitted_light_eV": {"HSE06": 4.31, "DD-r²SCAN": 4.87, "HISS": 5.05, "r²SCAN": 3.56}, "doubts_on_the_cross_section": "In HSE06 the capture releases over three times its relaxation energy, where one vibration gives far too little, and other routes usually take over. An attractive centre often captures much faster through its hydrogen-like states.", "direct_multiphonon_cross_section_at_300_K_cm²": {"HSE06": "under 1e-24", "DD-r²SCAN": "under 1e-24", "HISS": "under 1e-24", "r²SCAN": "under 1e-24"}, "in_HSE06": {"coupling_eV_per_u½Å": 0.0051, "coupling_taken_at": "W_i(-1)", "Sommerfeld_factor_at_300_K": 30.0}}, "agreement_between_methods": {"the_level_lies": {"in the gap's upper half": "HSE06, DD-r²SCAN, HISS and r²SCAN"}, "the_lower_barrier_on_the_curves_is": {"the electron's": "HSE06, DD-r²SCAN, HISS and r²SCAN"}, "the_electron's_capture_is": {"not inverted": "HSE06, DD-r²SCAN, HISS and r²SCAN"}, "the_hole's_capture_is": {"inverted": "HSE06, DD-r²SCAN, HISS and r²SCAN"}, "range_of_λ_among_the_hybrids_as_percent_of_its_mean": 7}, "atoms_in_HSE06": {"orbital_that_takes_the_carrier": "By Löwdin's projections at x = 0.5 and one k-point, which can make like atoms differ, it has 48% on W1 (mostly d), 12% on Hf6 (mostly d) and 7% on Hf5 (mostly d), and 2% on the half of the atoms that is furthest from the defect.", "bonds_and_near_distances_that_change_most_Å_from_-1_to_-2": ["O9–Hf6 2.266 → 2.656", "Hf6–O8 2.147 → 2.324", "Hf7–O6 2.211 → 2.068", "Hf6–O7 2.034 → 2.172", "O3–W1 2.139 → 2.236", "Hf3–W1 2.851 → 2.768"], "columns": "atom | place at x = 0, in Å from the defect's middle | move to x = 1, in Å | moments at x = 0 and 1, in μB | Bader charges likewise", "nearest_atoms": ["W1 | 0.00 0.00 0.00 | 0.05 -0.07 0.15 | 0.70 0.00 | 0.64 0.37", "O1 | -0.45 -1.21 1.67 | -0.15 -0.21 -0.03 | 0.04 0.00 | -1.36 -1.34", "O2 | -0.92 1.71 0.81 | -0.02 0.01 -0.05 | 0.02 0.00 | -1.35 -1.36", "O3 | -0.18 0.70 -2.01 | -0.04 -0.03 0.07 | 0.02 0.00 | -1.37 -1.38", "O4 | 0.22 -1.89 -1.04 | 0.00 -0.02 0.03 | 0.02 0.00 | -1.37 -1.36", "O5 | 1.98 1.07 -0.36 | -0.06 0.00 0.02 | 0.02 0.00 | -1.41 -1.41", "Hf1 | 1.59 -0.47 -1.93 | -0.03 0.00 0.04 | -0.02 0.00 | 2.48 2.48", "Hf2 | -2.19 -0.07 1.35 | -0.02 0.00 -0.03 | 0.01 0.00 | 2.41 2.37", "Hf3 | 1.00 -2.54 0.82 | 0.00 -0.04 0.01 | -0.01 0.00 | 2.57 2.51", "Hf4 | -1.57 2.11 -1.20 | 0.01 0.01 -0.02 | 0.03 0.00 | 2.64 2.69", "O6 | 1.55 1.16 2.33 | 0.14 0.13 0.10 | 0.05 0.00 | -1.42 -1.42", "Hf5 | 3.04 -0.04 1.27 | -0.04 -0.01 0.03 | 0.06 0.00 | 2.67 2.62", "Hf6 | 0.43 -0.42 3.48 | -0.02 0.09 -0.31 | 0.02 0.00 | 2.77 2.52", "O7 | -0.70 -1.93 4.23 | 0.04 0.03 -0.02 | 0.00 0.00 | -1.36 -1.37", "O8 | 1.13 1.03 4.91 | 0.01 -0.01 0.01 | 0.00 0.00 | -1.41 -1.42", "Hf7 | 2.70 2.15 3.93 | 0.02 0.02 0.05 | 0.01 0.00 | 2.77 2.76", "O9 | 1.61 -1.47 5.12 | 0.09 -0.06 0.05 | 0.00 0.00 | -1.41 -1.40"]}, "curves_in_HSE06": {"columns": "x | Q in u½Å | the cell's energy in eV above its own minimum, of W_i(-1) | of W_i(-2). Brackets mark a point that the curve leaves out, as one charge's electrons are changing their state there or before it, and a dash one that wasn't obtained.", "points": ["-1.12 | -6.53 | 2.640 | 3.673", "-0.87 | -5.08 | 1.433 | 2.431", "-0.61 | -3.58 | 0.632 | 1.579", "-0.39 | -2.28 | 0.230 | 1.110", "0.00 | 0.00 | 0.000 | 0.651", "0.25 | 1.46 | 0.062 | 0.438", "0.50 | 2.92 | 0.215 | 0.233", "0.75 | 4.38 | 0.444 | 0.068", "1.00 | 5.84 | (0.516) | 0.000", "1.37 | 8.01 | (0.929) | 0.201", "1.63 | 9.51 | (1.526) | 0.627", "1.91 | 11.14 | (2.548) | 1.423", "2.19 | 12.78 | (4.040) | 2.625"]}, "host_crystal": {"primitive_cell_Å": ["5.1136 0.0000 -0.0068", "0.0000 5.1816 0.0000", "-0.8647 0.0000 5.2237"], "supercell_matrix": [[-1, 2, -1], [1, 2, 1], [2, -1, -1]], "nearest_image_Å": 12.4, "means_over_directions_in_r²SCAN": {"optical_permittivity": 4.55, "static_permittivity": 17.6, "mean_longitudinal_optical_phonon_meV": 83}, "masses_of_one_band_and_valley_in_HSE06": {"electron": {"density_of_states": 1.6, "harmonic_mean": 1.3}, "hole": {"density_of_states": 3.1, "harmonic_mean": 2.7}}}, "notes_on_the_results": {"notes_with_values_in_HSE06_unless_they_name_another_method": ["When the lowest W_i(-2) was given a hole, it relaxed to a state 0.16 eV above the lowest W_i(-1).", "In HSE06, DD-r²SCAN, HISS and r²SCAN the carrier changes its orbital on the defect between the minima. The curves keep to one orbital, so barriers beyond that change are less sure."]}, "run_times": ["HSE06 relaxation and search for lower electronic states in our DFT code, 4 runs (145 atoms): 36 to 49 s each on one H100.", "HSE06 in our DFT code: both charges' relaxations, the points of both curves, and the searches for lower electronic states (145 atoms): 336 s on one H100.", "HSE06 relaxation of the perfect supercell, and band edges in the primitive cell, in our DFT code (144 atoms): 19 s on one H200.", "HSE06 electron–phonon couplings with the band edges in our DFT code (145 atoms): 179 s on one H100.", "DD-r²SCAN in our DFT code: both charges' relaxations, the points of both curves, and the searches for lower electronic states (145 atoms): 427 s on one H100.", "DD-r²SCAN relaxation of the perfect supercell, and band edges in the primitive cell, in our DFT code (144 atoms): 17 s on one H200.", "HISS in our DFT code: both charges' relaxations, the points of both curves, and the searches for lower electronic states (145 atoms): 385 s on one H100.", "HISS relaxation of the perfect supercell, and band edges in the primitive cell, in our DFT code (144 atoms): 49 s on one H200.", "r²SCAN in our DFT code: both charges' relaxations, the points of both curves, and the searches for lower electronic states (145 atoms): 1,781 s on 32 vCPUs (Intel Xeon).", "r²SCAN relaxation of the perfect supercell, and band edges in the primitive cell, in our DFT code (144 atoms): 20 s on 32 vCPUs (AMD EPYC)."]}